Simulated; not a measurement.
{"formula": "CoGe(BO3)2", "space_group": "R-3", "property": "phonon spectrum", "method": {"name": "harmonic phonons by finite displacements in r²SCAN+U", "program": "The DFT code for the forces and phonopy 4.13 for the interpolation, with our own scripts for the force constants and sums", "known_error": "In our tests of r²SCAN on magnetic insulators, mostly with a U, the highest optical frequency at Γ, without any longitudinal shift, was typically 1% from the measured one and at worst 35% (17 crystals), and the entropy, which lacks the spins' part, up to 22% too low (4)."}, "notes": ["The force constants are from frozen waves at 4 distinct wavevectors, on a superlattice that is at least 9 Å across.", "The LO–TO splitting is from Born charges and ε∞ found by perturbation theory with PBEsol+U, on the crystal as relaxed in PBEsol+U, with a U of 3.32 eV on Co, so the longitudinal modes and the highest frequency are less sure than the rest.", "The optical frequencies at Γ are without the shift of the longitudinal modes.", "On a superlattice under 10 Å across the displacements may be off by 5% or more, since it has few of the long waves on which they rest.", "The sums over the modes are given whether or not the crystal survives to each temperature, and leave out anharmonicity, thermal expansion and the spins' part.", "An instability between the calculated wavevectors could be missed, as could a weak one to a uniform strain.", "The Debye temperature is that of a Debye spectrum with the same mean frequency, and can lie far from the usual one, which rests on the sound waves.", "The dispersion's lines are in the reciprocal axes of the conventional cell, and run from Γ up to the wave that doubles the primitive cell. A point with * is interpolated, which is least sure for the lowest branches, and can make a real mode imaginary. At ζ = 0 the longitudinal modes have their shift for that direction. On a superlattice under 10 Å across, a low mode with * can be off by half or more, as one was in our test of HfVGe.", "Wavevectors q are in the reciprocal axes of the conventional cell.", "The remaining notes are on the crystal's structure and ground state.", "In our tests on oxides, the gap in r²SCAN with a U missed measured ones by 0.5 eV on average, and was about as often too wide as too narrow.", "r²SCAN+U can choose the wrong magnetic order, or give one to a crystal that really has none."], "caution": "The crystal's structure or ground state is in some doubt; see the notes after the results.", "structure": {"cell": {"a": 4.59, "c": 14.389}, "sites": [["Co", "3a", 0, 0, 0], ["Ge", "3b", 0, 0, 0.5], ["B", "6c", 0, 0, 0.2421], ["O", "18f", 0.0243, 0.3111, 0.2439]], "relaxed_in": "r²SCAN+U (U = 2.3 eV on Co)", "starting_structure": "a calculated one from the Alexandria database"}, "values": {"has_imaginary_modes": false, "highest_frequency_cm-1": 1400, "optical_frequencies_at_gamma_cm-1": [212, 223, 223, 285, 285, 296, 296, 344, 394, 402, 402, 418, 418, 448, 499, 668, 668, 700, 700, 704, 741, 955, 968, 1244, 1244, 1248, 1248], "highest_longitudinal_frequency_at_gamma_cm-1": 1400, "frequencies_at_zone_boundary_cm-1": {"q = (0, 0, 3/2)": [108, 108, 166, 166, 197, 220, 289, 289, 323, 323, 372, 382, 403, 403, 414, 414, 475, 481, 678, 678, 691, 691, 760, 794, 960, 964, 1241, 1241, 1251, 1251], "q = (0, 1/2, 1)": [152, 160, 185, 191, 224, 251, 282, 290, 326, 327, 352, 376, 388, 427, 449, 457, 459, 472, 636, 655, 683, 693, 722, 730, 956, 961, 1245, 1281, 1300, 1363], "q = (1/2, 0, 1/2)": [158, 174, 187, 187, 210, 244, 267, 302, 322, 342, 343, 377, 398, 414, 417, 448, 468, 472, 643, 649, 690, 699, 722, 725, 958, 958, 1252, 1277, 1320, 1365]}, "dispersion_cm-1": {"(ζ, 0, 0)": {"ζ = 0": [0, 0, 0, 212, 223, 227, 285, 285, 296, 310, 344, 394, 402, 418, 418, 448, 488, 499, 668, 668, 700, 704, 714, 741, 955, 968, 1244, 1244, 1248, 1400], "ζ = 3/4*": [125, 127, 174, 206, 208, 236, 265, 300, 320, 340, 353, 375, 403, 409, 431, 443, 460, 475, 650, 677, 681, 691, 736, 753, 956, 961, 1242, 1269, 1289, 1319], "ζ = 3/2": [152, 160, 185, 191, 224, 251, 282, 290, 326, 327, 352, 376, 388, 427, 449, 457, 459, 472, 636, 655, 683, 693, 722, 730, 956, 961, 1245, 1281, 1300, 1363]}, "(ζ, ζ, 0)": {"ζ = 0": [0, 0, 0, 212, 223, 227, 285, 285, 296, 310, 344, 394, 402, 418, 418, 448, 488, 499, 668, 668, 700, 704, 714, 741, 955, 968, 1244, 1244, 1248, 1400], "ζ = 1/3*": [164, 173, 181, 187, 252, 257, 267, 271, 336, 344, 361, 362, 389, 407, 412, 456, 467, 474, 655, 659, 677, 682, 723, 723, 959, 959, 1270, 1276, 1313, 1358], "ζ = 1/2": [152, 160, 185, 191, 224, 251, 282, 290, 326, 327, 352, 376, 388, 427, 449, 457, 459, 472, 636, 655, 683, 693, 722, 730, 956, 961, 1245, 1281, 1300, 1363]}, "(0, 0, ζ)": {"ζ = 0": [0, 0, 0, 223, 223, 263, 285, 285, 296, 296, 376, 394, 402, 402, 418, 418, 466, 499, 668, 668, 700, 700, 741, 796, 955, 970, 1244, 1244, 1248, 1248], "ζ = 3/4*": [65, 65, 120, 199, 199, 252, 283, 283, 314, 314, 374, 388, 401, 401, 417, 417, 468, 492, 672, 672, 696, 696, 750, 796, 957, 968, 1242, 1242, 1250, 1250], "ζ = 3/2": [108, 108, 166, 166, 197, 220, 289, 289, 323, 323, 372, 382, 403, 403, 414, 414, 475, 481, 678, 678, 691, 691, 760, 794, 960, 964, 1241, 1241, 1251, 1251]}}, "density_of_states": {"bin_width_cm-1": 100, "percent_of_modes": [1, 12, 13, 16, 18, 0, 13, 7, 0, 7, 0, 0, 9, 5]}, "mean_frequency_cm-1": 564, "mean_frequency_by_element_cm-1": {"Co": 203, "Ge": 282, "B": 906, "O": 557}, "debye_temperature_of_the_mean_frequency_K": 1082, "widest_gap_cm-1": 268, "branch_groups": [{"branches": 18, "range_cm-1": [0, 499], "kinetic_energy_percent": {"O": 59, "Co": 17, "Ge": 16}}, {"branches": 6, "range_cm-1": [636, 796], "kinetic_energy_percent": {"O": 73, "B": 25}}, {"branches": 2, "range_cm-1": [955, 970], "kinetic_energy_percent": {"O": 99}}, {"branches": 4, "range_cm-1": [1238, 1400], "kinetic_energy_percent": {"B": 73, "O": 27}}], "zero_point_energy_meV_per_atom": 104.9, "vibrational_free_energy_meV_per_atom": {"50 K": 105, "100 K": 104, "200 K": 100, "298 K": 90, "600 K": 31, "1000 K": -98}, "vibrational_entropy_J_per_K_mol_atoms": {"50 K": 0.3, "100 K": 1.9, "200 K": 7.1, "298 K": 12.2, "600 K": 24.9, "1000 K": 36.2}, "isochoric_heat_capacity_J_per_K_mol_atoms": {"50 K": 0.9, "100 K": 4.3, "200 K": 10.8, "298 K": 14.9, "600 K": 20.9, "1000 K": 23.2}, "isochoric_specific_heat_at_298_K_J_per_g_K": 0.6, "mean_on_site_force_constant_N_per_m": {"Co": 163, "Ge": 428, "B": 625, "O": 371}, "rms_displacement_along_one_axis_at_298_K_Å": {"Co": 0.065, "Ge": 0.053, "B": 0.063, "O": 0.066}, "rms_displacement_along_one_axis_at_0_K_Å": {"Co": 0.039, "Ge": 0.032, "B": 0.049, "O": 0.05}, "rms_displacement_by_axis_at_298_K_Å": {"Co": {"c": 0.07, "perpendicular to c": 0.063}, "Ge": {"c": 0.058, "perpendicular to c": 0.051}, "B": {"c": 0.071, "perpendicular to c": 0.058}, "O": {"c": 0.076, "perpendicular to c": 0.061}}}, "ground_state": {"method": "r²SCAN+U", "program": "dft", "energy_above_hull_meV_per_atom": 12, "magnetic_order": "ferromagnetic", "kind_of_order_is_decided_in_this_method": false}, "notes_on_the_results": {"notes": ["The zone's boundary is listed only where a wave doubles the cell. The softest mode there has 45% of its kinetic energy on Ge, 45% on O and 10% on B, and moves the atoms mostly perpendicular to c. Ge moves furthest.", "The forces are those of its calculated ferromagnetic order at 0 K.", "The remaining notes are on the crystal's structure and ground state.", "The magnetic order is undecided, since the lowest states are too close to rank with confidence."]}, "run_times": {"this_property": ["r²SCAN+U single point, 13 runs (10 atoms, 128 k-points, spin-polarised): 13 to 41 s each on 4 vCPUs (AMD EPYC), summing to 7.1 min.", "r²SCAN+U single point, 38 runs (20 atoms, 64 k-points, spin-polarised): 15 to 28 s each on 16 vCPUs (AMD EPYC), summing to 13 min.", "PBEsol+U single point, 5 runs (10 atoms, spin-polarised): from 7 s (100 k-points) to 15 s (448 k-points) on 4 vCPUs (AMD EPYC), summing to 45 s.", "PBEsol+U search for the lowest filling of the orbitals, 2 runs (10 atoms, 25 k-points, spin-polarised, light settings): 3 to 10 s each on 4 vCPUs (AMD EPYC).", "PBEsol+U relaxation (10 atoms, 100 k-points, spin-polarised, 6 steps): 15 s on 4 vCPUs (AMD EPYC).", "PBEsol+U single point with band energies (10 atoms, 448 k-points, bands at 139 k-points, spin-polarised): 11 s on 16 vCPUs (AMD EPYC).", "PBEsol+U single point with band energies (10 atoms, 448 k-points, bands at 68 k-points, spin-polarised): 20 s on 4 vCPUs (AMD EPYC).", "PBEsol+U DFPT permittivity and Born charges with their ground state (10 atoms, 100 k-points, further k-points of its own for the field's response, spin-polarised): 14 s on 16 vCPUs (AMD EPYC).", "phonopy, phonon spectrum and thermal properties from given force constants (10 atoms): 6 s on 4 vCPUs (Intel Xeon).", "phonopy, phonon density of states from given force constants (10 atoms): 4 s on 4 vCPUs (Intel Xeon).", "phonopy, phonon dispersion from given force constants (10 atoms): 1 s on 4 vCPUs (Intel Xeon).", "Together these used 4.1 vCPU-hours."]}}